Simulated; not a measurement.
{"title": "2 P (top layer) → P₂(g) + a dimer vacancy, at the two atoms of one dimer (bare P and bare P) on Si(001)-2×1, strained by −3.0% in its plane, with its top layer of P", "sort": "desorption of a group V dimer", "process": "epitaxy on Si from the vapour, or its doping, pretreatment or contamination", "equation": "2 P (top layer) → P₂(g) + a dimer vacancy", "surface": "Si(001)-2×1, strained by −3.0% in its plane, with its top layer of P: rows of dimers, eight to a cell. It is clean. The site is the two atoms of one dimer (P and P), which are bare.", "series": [{"series": "desorption of a group V dimer, as the strain changes (reaction: 2 P (top layer) → P₂(g) + a dimer vacancy; crystal: Si; face: (001)-2×1; cover of the other sites: none; top layers: one whole layer of the element that leaves; at the two atoms of one dimer (bare P and bare P))", "what_changes": "the strain", "here": "strained by −3.0% in its plane"}, {"series": "desorption of a group V dimer, as the reaction changes (crystal: Si; face: (001)-2×1; cover of the other sites: none; site: the two atoms of one dimer; strain: strained by −3.0% in its plane; top layers: one whole layer of the element that leaves)", "what_changes": "the reaction", "here": "2 P (top layer) → P₂(g) + a dimer vacancy, at the two atoms of one dimer (bare P and bare P)"}, {"series": "desorption of a group V dimer, as the top layers change (reaction: 2 P (top layer) → P₂(g) + a dimer vacancy; crystal: Si; face: (001)-2×1; cover of the other sites: none; strain: strained by −3.0% in its plane; at the two atoms of one dimer (bare P and bare P))", "what_changes": "the top layers", "here": "one whole layer of the element that leaves"}], "method": {"slab": "The slab has 7 atomic layers, and was built, before its strain, at the bulk's r²SCAN+rVV10 lattice constants. Its lowest two layers are held, as is the underside's ending of H. The top's reconstruction and cover were chosen, and weren't tested against others. For this record DFT relaxed all but the 64 held atoms of the slab's 144 (Si₉₆P₁₆H₃₂), in a periodic cell of 14.91 by 14.91 Å at 90° (2.22 nm²) that is 22.5 Å high.", "dft": "Plane-wave PAW DFT in our DFT code, with a cutoff of 510 eV (around which the plane waves fade out), the single k-point (0.25, 0.25), Gaussian smearing of 0.02 eV and a dipole correction. Each gas is one molecule in a box, at the same cutoff. Structures were converged on r²SCAN+rVV10's own forces, to 0.03 eV/Å unless a doubt says otherwise, by our optimiser, in which a learned potential only chooses the next point. Each energy is then a single point with a search for lower electronic states, magnetic ones included. The values in HSE06-D3(BJ), rev-vdW-DF2 and RPBE are such single points on r²SCAN+rVV10's structures, and not those methods' own minima or saddles. RPBE has no dispersion term, so can put a state that dispersion binds, as it does a large adsorbed molecule, far too high.", "search": "Paths were searched with the potential PET-MAD (PET-MAD-S 1.6, learned from r²SCAN without spin), with D3(BJ) added. From 1 choice of reacting atoms it relaxed 80 poses with the bonds half made, tried to climb from 1 of them to saddles, and drove the bonds from 10 other starts, and found 10 paths, repeats included. One of the lowest paths was then tried in DFT. A lower path, or another reaction altogether, may exist.", "zero_point_terms": "They are harmonic, from the vibrations of 16 atoms at and around the reacting bonds, with all the others held. Each is for r²SCAN+rVV10's own states, and needn't suit a method whose value is between others."}, "known_errors": ["This sort of step hasn't been checked against measurements. Where 17 of our saddles' energies from the gas were set against experiments, mostly for small molecules on silicon and metals, r²SCAN+rVV10 was off by 0.38 eV on average (70% of their mean size), and too low in 16. On the same structures the error was 0.30 eV (55%) in rev-vdW-DF2, 0.28 eV (51%) in RPBE.", "In 94 random steps of this kind, a second search with two to four times the tries found a path more than 0.1 eV lower, or one with no barrier, in 6, where barriers averaged 1.0 eV. Six slower ones hadn't ended, and neither search can find a mechanism that wasn't among its routes.", "On our structures, mostly of non-metals, VASP's single points repeated 133 of r²SCAN+rVV10's barriers to 0.008 eV on average (1% of their mean size), and 159 reaction energies to 0.012 eV (1%). A finer k-mesh moved such values by under 0.01 eV on average (under 1%), and by 0.17 eV at most.", "Energies are electronic ones, extrapolated to no smearing, with no zero-point, thermal or entropy terms and no spin–orbit coupling. They hold for this slab and coverage, and the slab's size wasn't varied for this case."], "doubts": ["The two atoms are the first to leave a perfect layer, and leave a vacancy in it. So these values needn't be those that are measured as a whole layer desorbs."], "reacting_bonds": {"site_and_mechanism": "the two atoms leave together", "bonds_to_break": ["P11–Si23", "P11–Si27", "P12–Si28", "P12–Si24"]}, "outcome": "No saddle was found. The atoms were dragged into the product's bonding, and fell out of it when they were let go. So as far as it was followed, the step needs only the rise to the products apart. The rest of the way to the gas wasn't calculated.", "values": [{"quantity": "rise with no saddle", "definition": "The energy of the products apart less that of the surface before the step. r²SCAN+rVV10 found no saddle on the way. The other methods didn't test for one.", "eV": {"r²SCAN+rVV10": 6.3, "HSE06-D3(BJ)": 6.66, "rev-vdW-DF2": 6.01, "RPBE": 5.34}, "agreement": "The slab's 3 methods with dispersion span 0.65 eV, or 10% of r²SCAN+rVV10's value.", "zero_point_term_to_add_eV": {"r²SCAN+rVV10": -0.1}}, {"quantity": "reaction energy", "definition": "The energy of the products apart less that of the surface before the step. It's negative where the step releases energy. The surface after is the lowest of 3 relaxed forms.", "eV": {"r²SCAN+rVV10": 6.3, "HSE06-D3(BJ)": 6.66, "rev-vdW-DF2": 6.01, "RPBE": 5.34}, "agreement": "The slab's 3 methods with dispersion agree on the sign, and span 0.65 eV, or 10% of r²SCAN+rVV10's value. RPBE, without dispersion, has the same sign as r²SCAN+rVV10.", "zero_point_term_to_add_eV": {"r²SCAN+rVV10": -0.1}}], "states": {"about": "All of these are r²SCAN+rVV10's, unless a key names another method. An atom's number is its place in the cell, and a bonded neighbour is any atom within about 1.3 times the sum of the covalent radii, which at a saddle can be a mere contact. Energies count from the surface before the step, with any arriving gas far away. Bader's charges are left out where their basins were doubtful, and on a slab with covalent bonds between like atoms, where their signs can mislead. Löwdin's are on another scale, and are too positive by the electrons that their orbitals miss, as their mean shows. Atoms' moments are Hirshfeld's. A slab's gap and edges are those of the whole thin slab at its k-points, surface states and underside included, so they aren't the material's own. Those points omit Γ, so they can overstate even the slab's gap, and serve only to compare states. Where a molecule has no bound empty level, its LUMO is a state of its box. The dipole is the whole cell's, and is positive where its positive end is on top.", "in_order": [{"state": "the surface before the step", "is": "a minimum", "energy_eV": 0.0, "lengths_Å": {"P11–Si23": 2.33, "P11–Si27": 2.34, "P12–Si28": 2.33, "P12–Si24": 2.33}, "bonded_neighbours_Å": {"P11": "P12 2.31, Si23 2.33, Si27 2.34", "P12": "P11 2.31, Si24 2.33, Si28 2.33", "Si23": "Si39 2.30, Si38 2.37, P11 2.33, P7 2.33", "Si24": "Si39 2.29, Si40 2.37, P12 2.33, P8 2.33", "Si27": "Si43 2.29, Si42 2.37, P15 2.33, P11 2.34", "Si28": "Si43 2.29, Si44 2.38, P12 2.33, P16 2.34"}, "loewdin_charges_e": {"P11": -0.08, "P12": -0.08, "Si23": 0.22, "Si24": 0.22, "Si27": 0.22, "Si28": 0.22, "mean of all atoms": 0.04}, "gap_eV": {"r²SCAN+rVV10": 1.59, "HSE06-D3(BJ)": 2.06}, "band_edges_from_the_vacuum_eV": {"r²SCAN+rVV10": {"highest_filled": -6.0, "lowest_empty": -4.41}, "HSE06-D3(BJ)": {"highest_filled": -6.26, "lowest_empty": -4.2}}, "dipole_e_Å": -1.02}, {"state": "the path's start", "is": "a minimum", "energy_eV": 0.0, "lengths_Å": {"P11–Si23": 2.33, "P11–Si27": 2.34, "P12–Si28": 2.34, "P12–Si24": 2.34}}, {"state": "the path's end", "is": "no minimum, but the point to which the atoms were dragged", "energy_eV": 5.91, "lengths_Å": {"P11–Si23": 3.98, "P11–Si27": 3.98, "P12–Si28": 3.97, "P12–Si24": 3.97}}, {"state": "the surface after the step", "is": "a minimum", "bonded_neighbours_Å": {"Si23": "Si39 2.29, Si38 2.34, P7 2.30", "Si24": "Si39 2.29, Si40 2.34, P8 2.30", "Si27": "Si43 2.29, Si42 2.34, P15 2.30", "Si28": "Si43 2.29, Si44 2.34, P16 2.30"}, "loewdin_charges_e": {"Si23": 0.1, "Si24": 0.1, "Si27": 0.1, "Si28": 0.1, "mean of all atoms": 0.04}, "moments_muB": {"cell": 0.0, "Si27": 0.47, "Si28": 0.47, "Si23": -0.47, "Si24": -0.47}, "gap_eV": {"r²SCAN+rVV10": 1.07, "HSE06-D3(BJ)": 1.39}, "band_edges_from_the_vacuum_eV": {"r²SCAN+rVV10": {"highest_filled": -5.75, "lowest_empty": -4.68}, "HSE06-D3(BJ)": {"highest_filled": -5.95, "lowest_empty": -4.56}}, "dipole_e_Å": -0.91}, {"state": "the leaving gas", "is": "a molecule of P₂", "bonded_neighbours_Å": {"P11": "P12 1.89", "P12": "P11 1.89"}, "loewdin_charges_e": {"P11": 0.09, "P12": 0.09, "mean of all atoms": 0.09}, "homo_lumo_gap_eV": {"r²SCAN+rVV10": 4.07, "HSE06-D3(BJ)": 4.73}}]}, "structures": {"about": "Positions in Å of the reacting groups and the atoms that hold them, with the vacuum along +z. The slab is periodic in its plane, so two bonded atoms may be printed a cell apart. The minima and saddles are r²SCAN+rVV10's.", "the path's start": "P7 8.17 3.73 15.23; P8 10.48 3.73 15.23; P11 8.17 7.46 15.23; P12 10.48 7.46 15.23; P15 8.17 11.19 15.23; P16 10.48 11.19 15.23; Si23 7.66 5.59 13.92; Si24 10.99 5.59 13.92; Si27 7.66 9.32 13.92; Si28 10.99 9.32 13.92; Si38 5.59 5.59 12.74; Si39 9.32 5.59 12.34; Si40 13.05 5.59 12.74; Si42 5.59 9.32 12.74; Si43 9.32 9.32 12.34; Si44 13.05 9.32 12.74", "the surface after the step": "P7 8.17 3.67 15.23; P8 10.48 3.67 15.23; P15 8.17 11.24 15.23; P16 10.48 11.24 15.23; Si23 7.57 5.46 13.92; Si24 11.07 5.46 13.92; Si27 7.57 9.45 13.92; Si28 11.07 9.45 13.92; Si38 5.56 5.56 12.72; Si39 9.32 5.64 12.44; Si40 13.08 5.56 12.72; Si42 5.56 9.36 12.72; Si43 9.32 9.27 12.44; Si44 13.08 9.36 12.72"}, "run_times": ["relaxations with the learned potential PET-MAD and D3(BJ) (144 atoms): 55 s on 8 vCPUs (AMD EPYC).", "r²SCAN+rVV10 relaxation in our DFT code, with the learned potential PET-MAD choosing the steps, 7 runs (142 to 144 atoms): 54 to 260 s each on 16 vCPUs (AMD EPYC).", "r²SCAN+rVV10 single point in our DFT code, with a search for lower electronic states, 10 runs (142 to 144 atoms): 134 to 809 s each on 16 vCPUs (AMD EPYC).", "search for the step's paths with the learned potential PET-MAD and D3(BJ) (144 atoms): 470 s on 16 vCPUs (Intel Xeon).", "r²SCAN+rVV10 search for saddles and their ends in our DFT code, with the learned potential PET-MAD choosing the steps (144 atoms): 1,793 s on 16 vCPUs (AMD EPYC).", "r²SCAN+rVV10 relaxation of a molecule in our DFT code, with the learned potential PET-MAD choosing the steps (2 atoms): 13 s on 8 vCPUs (AMD EPYC).", "r²SCAN+rVV10 single point of a molecule in our DFT code, with a search for lower electronic states (2 atoms): 25 s on 8 vCPUs (AMD EPYC).", "rev-vdW-DF2 single point of a molecule in our DFT code, with a search for lower electronic states (2 atoms): 14 s on 8 vCPUs (AMD EPYC).", "RPBE single point of a molecule in our DFT code, with a search for lower electronic states (2 atoms): 7 s on 8 vCPUs (AMD EPYC).", "HSE06-D3(BJ) single point of a molecule in our DFT code, with a search for lower electronic states (2 atoms): 15 s on 8 vCPUs (AMD EPYC).", "rev-vdW-DF2 single point in our DFT code, with a search for lower electronic states, 2 runs (142 to 144 atoms): 113 to 306 s each on 16 vCPUs (AMD EPYC).", "RPBE single point in our DFT code, with a search for lower electronic states, 2 runs (142 to 144 atoms): 46 to 178 s each on 16 vCPUs (AMD EPYC).", "HSE06-D3(BJ) single point in our DFT code, with a search for lower electronic states, 2 runs (142 to 144 atoms): 23 s each on one H200.", "r²SCAN+rVV10 force constants by finite differences in our DFT code, 2 runs (142 to 144 atoms): 1,267 to 3,532 s each on 16 vCPUs (AMD EPYC).", "r²SCAN+rVV10 force constants by finite differences in our DFT code (2 atoms): 22 s on 8 vCPUs (AMD EPYC)."]}